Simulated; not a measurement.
{"formula": "BiAlCrO6", "space_group": "P4_2nm", "property": "band gap", "method": {"name": "HSE06, without phonons or spin–orbit coupling, but for the values that name the coupling", "program": "dft", "known_error": "In our tests on 44 magnetic insulators of 3d metals, HSE06 missed the measured gap, mostly an edge of absorption, by 0.7 eV on average, and was usually too wide."}, "notes": ["Whether the gap is direct is judged in the zone of the magnetic cell, which is twice as large as the crystal's primitive cell and folds its bands.", "That is with the moments along c, and is only an estimate, since a magnet's band edges may be other states in the two methods.", "The remaining notes are on the crystal's structure and ground state.", "r²SCAN can choose the wrong magnetic order, or give one to a crystal that really has none."], "caution": "The crystal's structure or ground state is in some doubt; see the notes after the results.", "values": {"band_gap_eV": 2.13, "gap_type": "indirect", "least_direct_gap_eV": 2.31, "band_gap_with_spin_orbit_eV": 2.12}, "structure": {"cell": {"a": 4.56, "c": 9.142}, "sites": [["Bi", "2a", 0, 0, 0], ["Al", "2a", 0, 0, 0.3347], ["Cr", "2a", 0, 0, 0.6682], ["O", "4c", 0.1783, 0.1783, 0.4993], ["O", "4c", 0.206, 0.206, 0.1798], ["O", "4c", 0.2043, 0.2043, 0.8205]], "relaxed_in": "r²SCAN", "starting_structure": "a calculated one from the Alexandria database"}, "ground_state": {"method": "r²SCAN", "program": "dft", "energy_above_hull_meV_per_atom": 158, "band_gap_eV": 0.62, "band_gap_with_spin_orbit_eV": 0.61, "magnetic_order": "antiferromagnetic"}, "notes_on_the_results": {"notes": ["The gap with spin–orbit coupling is HSE06's, less the 0.01 eV that the coupling takes from the gap in r²SCAN on this structure.", "The coupling changes the ground state's gap by at most a third, and on average narrows its direct gaps by under a third of the least one, so the bands are taken not to be inverted by it.", "The remaining notes are on the crystal's structure and ground state.", "The ground state's band edges weren't searched for again with spin–orbit coupling, so its gap with that may be too wide."]}, "run_times": {"this_property": ["HSE06 single point with band energies (36 atoms, 32 k-points, bands at 4 k-points, spin-polarised): 2.0 min on 16 vCPUs (AMD EPYC)."]}}